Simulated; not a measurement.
{"formula": "GaBi", "space_group": "F-43m", "property": "Bader charges", "method": {"name": "r²SCAN+rVV10, with Bader's analysis of the density", "program": "our DFT code", "known_error": "In our tests on over 100 crystals, our DFT code's and VASP's mean charges of an element differed by 0.01 e in the median, and by about 0.3 e at most, in perchlorates, where our DFT code's match a calculation with all the electrons."}, "notes": ["A Bader charge is not an oxidation state: in a salt it's usually smaller, and in an alloy it also counts how the atoms share the space.", "Our own script averages the atoms' charges, and gives any maximum of the density on a bond between two like atoms of a non-metal or metalloid to those atoms.", "Electrons between the atoms, as in an electride, count as an atom's unless the density has a maximum there.", "The values leave out spin–orbit coupling."], "caution": "The crystal's structure or ground state is in some doubt; see the notes after the results.", "values": {"mean_charges_e": {"Ga": 0.27, "Bi": -0.27}, "mean_basin_volumes_Å3": {"Ga": 23.2, "Bi": 39.8}}, "structure": {"cell": {"a": 6.318}, "sites": [["Ga", "4a", 0, 0, 0], ["Bi", "4c", 0.25, 0.25, 0.25]], "relaxed_in": "r²SCAN+rVV10", "starting_structure": "a calculated one from the Materials Project"}, "ground_state": {"method": "r²SCAN+rVV10", "program": "our DFT code", "energy_above_hull_meV_per_atom": 5, "magnetic_order": "none"}, "notes_on_the_results": {"notes": ["The remaining notes are on the crystal's structure and ground state.", "Only estimates put some other structures of this formula higher, so one may still be lower. They rest partly on a stored DFT result in our DFT code's r²SCAN, shifted by a fit to the scale of our DFT code's r²SCAN+rVV10, and partly on a structure that a learned potential relaxed, and DFT didn't.", "The ground state's bands, in r²SCAN+rVV10, touch or overlap only slightly, and that functional can close a real gap.", "Spin–orbit coupling takes the ground state's density of states at the Fermi level from 0.05 to 0.10 per eV per atom."]}, "run_times": {"this_property": ["Our DFT code, r²SCAN+rVV10 single point with Bader charges (2 atoms, 15×15×15 k-mesh): 7 s on 4 vCPUs (AMD EPYC)."]}}